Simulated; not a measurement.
{"formula": "MnMoTeO6", "space_group": "P2_12_12", "property": "dielectric response", "method": {"name": "r²SCAN+U+rVV10 (U = 1.7 eV on Mn and 2.7 eV on Mo) finite displacements for the vibrations and the Born charges, by forces and Berry phases, and HSE06 perturbation theory for the electronic permittivity, at 0 K, in its magnetic order", "program": "dft", "known_error": "In our tests of this method on magnetic insulators in which HSE06 gave a value, most of them with a U, the electronic permittivity was typically 5% from the measured one (12 crystals, whose mean errors reached 10%), and the static one typically 7% (15, many measured at room temperature, whose mean errors reached 21%), but no tested crystal was made of layers or chains."}, "notes": ["Perturbation theory here doesn't take r²SCAN with spin, so the electronic permittivity is HSE06's, on the same structure.", "The indices and the reflectance, at normal incidence, hold well below the gap and above the vibrations, and the polarisability is by Clausius and Mossotti's relation. A single permittivity is a mean over directions, and the single index and the reflectance follow from the mean electronic permittivity. The principal indices are listed lowest first, and the birefringence is their spread.", "Tensors have x along a and y in the plane of a and b, and a Born tensor is that of the atom at its site's listed position, with a row for each direction of the field. An element's sites are numbered in the structure's order.", "The listed frequencies are harmonic, at Γ and transverse, with each degenerate set given once. Stability away from Γ wasn't calculated.", "The static permittivity is for a cell that keeps its shape, so it leaves out any part from a piezoelectric strain.", "The values leave out spin–orbit coupling.", "The remaining notes are on the crystal's structure and ground state.", "In our tests on oxides, the gap in r²SCAN with a U missed measured ones by 0.5 eV on average, and was about as often too wide as too narrow.", "r²SCAN+U+rVV10 can choose the wrong magnetic order, or give one to a crystal that really has none."], "values": {"static_permittivity": 17.1, "electronic_permittivity": 4.33, "ionic_permittivity": 12.8, "refractive_index": 2.08, "principal_refractive_indices": [1.93, 2.139, 2.165], "birefringence": 0.235, "reflectance_below_the_gap": 0.123, "electronic_polarisability_Å3_per_formula_unit": 15.1, "static_permittivity_tensor": [[19.1, 0, 0], [0, 25.1, 0], [0, 0, 7.29]], "electronic_permittivity_tensor": [[4.58, 0, 0], [0, 4.69, 0], [0, 0, 3.72]], "born_charges_e": [{"site": "Mn", "mean": 2.51, "tensor": [[2.45, 0.51, 0], [-0.27, 2.37, 0], [0, 0, 2.71]]}, {"site": "Mo", "mean": 5.05, "tensor": [[5.67, 0.24, 0], [0.89, 5.62, 0], [0, 0, 3.84]]}, {"site": "Te", "mean": 4.79, "tensor": [[5.27, -1.33, 0], [-0.81, 6.09, 0], [0, 0, 3.01]]}, {"site": "O1", "mean": -1.6, "tensor": [[-1.44, 1.08, 0.43], [0.99, -1.8, -0.61], [0.45, -0.59, -1.55]]}, {"site": "O2", "mean": -1.97, "tensor": [[-2.04, -0.12, 0.63], [-0.24, -2.07, 0.48], [0.47, 0.18, -1.81]]}, {"site": "O3", "mean": -2.6, "tensor": [[-3.22, 2.08, -0.69], [2.23, -3.17, 0.43], [-0.89, 0.64, -1.42]]}], "infrared_active_frequencies_cm-1": [53, 63, 86, 91, 125, 125, 135, 137, 149, 155, 173, 174, 188, 188, 225, 226, 246, 251, 260, 292, 313, 317, 323, 344, 345, 383, 393, 412, 422, 493, 622, 636, 655, 657, 668, 768, 901, 909, 963], "permittivity_that_each_adds": [0.01, 0.88, 0.27, 0.45, 0.53, 0.41, 0.29, 0.17, 1.08, 0.16, 0.23, 0.03, 0.02, 0.59, 1.88, 2.61, 0.18, 0.06, 0.0, 0.24, 0.02, 0.1, 0.06, 0.23, 0.14, 0.01, 0.0, 0.44, 0.36, 0.0, 0.05, 0.05, 0.46, 0.28, 0.29, 0.02, 0.1, 0.06, 0.03], "other_optical_frequencies_cm-1": [99, 115, 149, 172, 283, 300, 368, 370, 464, 710, 771, 971], "highest_polar_longitudinal_frequency_cm-1": 980}, "structure": {"cell": {"a": 5.111, "b": 5.279, "c": 8.885}, "sites": [["Mn", "2a", 0, 0, 0.0222], ["Mo", "2b", 0, 0.5, 0.6864], ["Te", "2b", 0, 0.5, 0.2537], ["O", "4c", 0.1614, 0.2943, 0.5699], ["O", "4c", 0.2136, 0.6767, 0.1144], ["O", "4c", 0.2503, 0.1869, 0.2091]], "relaxed_in": "r²SCAN+U+rVV10 (U = 1.7 eV on Mn and 2.7 eV on Mo)", "starting_structure": "a calculated one from the Materials Project"}, "ground_state": {"method": "r²SCAN+U+rVV10", "program": "dft", "energy_above_hull_meV_per_atom": 22, "magnetic_order": "antiferromagnetic"}, "notes_on_the_results": {"notes": ["Light that passes straight through the layers has indices of 2.139 and 2.165, which differ by 0.026.", "For a field straight across the layers the static permittivity is 7.29. Of the 12.8 that the ions add to the mean permittivity, 2.61 comes from the vibration at 226 cm⁻¹ (kinetic energy 71% O and 13% Mn), 1.88 from that at 225 cm⁻¹ (57% O, 17% Te, 13% Mo and 13% Mn) and 1.08 from that at 149 cm⁻¹ (34% Te, 30% O, 23% Mn and 12% Mo). The lowest vibration that adds 0.1 or more is at 63 cm⁻¹ (54% Te, 28% O and 15% Mo), and adds 0.88. The polar vibrations' mean frequency, weighted by what each adds and taken over inverse squares, is 148 cm⁻¹.", "The lowest optical vibration's kinetic energy is 35% Mo, 35% Te and 22% O, and the highest one's 90% O.", "For comparison, the crystal was relaxed again and calculated wholly in PBEsol, with a U of 3.9 eV on Mn and 4.38 eV on Mo, without dispersion forces. Its volume there is 0.8% larger. That gives a mean electronic permittivity of 4.95 and a static one of 18.0, with the lowest vibration at 50 cm⁻¹. That relaxation, and any run in PBEsol with phonons or Berry phases, count in this record's times, but not in its values."]}, "run_times": {"this_property": ["r²SCAN+U+rVV10 finite-difference Γ-point phonons with their ground state (18 atoms, 72 k-points, spin-polarised): 46 min on 16 vCPUs (AMD EPYC).", "r²SCAN+U+rVV10 single point with Berry-phase polarisation, 28 runs (18 atoms, 144 k-points, spin-polarised): 1.8 to 2.5 min each on 16 vCPUs (AMD EPYC), summing to 57 min.", "HSE06 single point (18 atoms, 18 k-points, spin-polarised): 40 s on 16 vCPUs (AMD EPYC).", "HSE06 DFPT permittivity and Born charges with their ground state (18 atoms, 18 k-points, spin-polarised): 8.9 min on 32 vCPUs (AMD EPYC).", "PBEsol+U single point (18 atoms, 36 k-points, spin-polarised): 36 s on 4 vCPUs (AMD EPYC).", "PBEsol+U relaxation, 2 runs (18 atoms, spin-polarised): 24 s (36 k-points, 9 steps) and 26 s (150 k-points, 2 steps) on 16 vCPUs (AMD EPYC).", "PBEsol+U single point with band energies, 4 runs (18 atoms, 150 k-points, spin-polarised): from 21 s (bands at 10 k-points) to 34 s (bands at 103 k-points) on 16 vCPUs (AMD EPYC), summing to 99 s.", "PBEsol+U DFPT Γ-point phonons, permittivity and Born charges with their ground state (18 atoms, 72 k-points, 192-point k-mesh for the field's response in a reduced basis, spin-polarised): 26 min on 16 vCPUs (AMD EPYC).", "Together these used 40 vCPU-hours."]}}